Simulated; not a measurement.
{"formula": "Fe3Ni12Pt", "space_group": "P4/mmm", "property": "magnetic ground state among collinear orders", "method": {"name": "r²SCAN", "program": "dft", "known_error": "On metals of V to Ni other than oxides and halides in our tests, it told rightly whether a magnet has a net moment or is an antiferromagnet in 82 of 96, made strong magnets' net moments 14% too large on average, and gave moments to 13 of 22 that have no magnetic order. Its competing phases and elements may have used any of our builds. Put on one zero, their energies agreed within 0.13 meV per atom in nine of ten, but about one magnetic run in fifty ended in another state."}, "notes": ["The moments are spins alone, and a site's is that within a sphere whose radius is about 0.4 of its atom's shortest bond.", "A label such as Fe1 counts that element's sites, in the structure's order.", "The values with spin–orbit coupling rest on a further run, with no atom moved and the spins started along c. All the others leave it out.", "Moments that are too large can reverse the polarisation's sign, as they do in iron.", "r²SCAN puts the magnetic metals Cr, Fe and Co too low in energy beside many of their compounds, so one that has been made can seem unstable, most of all where that element is among its competing phases.", "In our tests r²SCAN made most magnetic metals' net moments too large, a few by over half. A weak moment can be several times too large, and even a large one may not be real."], "caution": "Some of these results are doubtful; see the notes after them.", "structure": {"cell": {"a": 3.55, "c": 14.113}, "sites": [["Fe", "1a", 0, 0, 0], ["Fe", "2g", 0, 0, 0.2469], ["Ni", "1c", 0.5, 0.5, 0], ["Ni", "1d", 0.5, 0.5, 0.5], ["Ni", "2h", 0.5, 0.5, 0.2458], ["Ni", "4i", 0, 0.5, 0.1229], ["Ni", "4i", 0, 0.5, 0.3679], ["Pt", "1b", 0, 0, 0.5]], "relaxed_in": "r²SCAN", "starting_structure": "a calculated one from the Alexandria database"}, "values": {"magnetic_order": "ferromagnetic", "kind_of_order_is_decided_in_this_method": true, "net_moment_μB_per_formula_unit": 18.41, "magnetisation_T": 1.21, "site_moments_μB": {"Fe1": 3.2, "Fe2": 3.16, "Ni1": 0.79, "Ni2": 0.79, "Ni3": 0.83, "Ni4": 0.82, "Ni5": 0.82, "Pt": 0.25}, "spin_polarisation_at_fermi_level_percent": -60, "with_spin_orbit": {"sizes_of_spin_moments_μB": {"Fe": 3.17, "Ni": 0.83, "Pt": 0.28}, "net_spin_moment_μB_per_formula_unit": 18.63}, "without_it_on_the_same_k_points": {"sizes_of_spin_moments_μB": {"Fe": 3.17, "Ni": 0.84, "Pt": 0.29}, "net_spin_moment_μB_per_formula_unit": 18.76}, "list_of_orders": [{"order": "parallel spins", "energy_meV_per_magnetic_atom": 0}, {"order": "spins opposed in none of the Fe1–Fe2 pairs at 3.48 Å, none of the Fe1–Fe1 pairs at 3.55 Å and all of the Fe2–Fe2 pairs at 7.15 Å", "energy_meV_per_magnetic_atom": 7.0}, {"order": "spins opposed in none of the Fe1–Fe2 pairs at 3.48 Å, 1/4 of the Fe1–Fe1 pairs at 3.55 Å and none of the Fe2–Fe2 pairs at 7.15 Å", "energy_meV_per_magnetic_atom": 57}, {"order": "spins opposed in all of the Fe1–Fe2 pairs at 3.48 Å, none of the Fe1–Fe1 pairs at 3.55 Å and none of the Fe2–Fe2 pairs at 7.15 Å", "energy_meV_per_magnetic_atom": 58}]}, "ground_state": {"method": "r²SCAN", "program": "dft", "energy_above_hull_meV_per_atom": 17}, "notes_on_the_results": {"notes": ["By their coarse meshes of k-points, the list's energies can be several meV off.", "The polarisation is averaged over about 0.1 eV, and is negative since it favours the minority spin.", "This is the lowest state found from 16 collinear starts. The list's distances and energies, per Fe or Ni atom, are from rougher runs with fewer k-points, on the structure relaxed from parallel spins. With the two compared states relaxed and with the full k-points, the best other state lies 9.1 meV per Fe or Ni atom higher. The list leaves out further states, from +69 up."]}}